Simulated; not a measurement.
{"formula": "Na2NiH6", "space_group": "Fm-3m", "property": "dielectric response", "method": {"name": "r²SCAN perturbation theory, at 0 K", "program": "dft", "known_error": "In our tests against measurements, in r²SCAN, electronic permittivities under 5, in transition metals' compounds, were typically 10% off (4 crystals), and static ones under 20 were 4% off (85, mostly measured at room temperature)."}, "notes": ["The indices and the reflectance, at normal incidence, hold well below the gap and above the vibrations, and the polarisability is by Clausius and Mossotti's relation.", "Tensors have x along a and y in the plane of a and b, and a Born tensor is that of the atom at its site's listed position, with a row for each direction of the field.", "The listed frequencies are harmonic, at Γ and transverse, with each degenerate set given once. Stability away from Γ wasn't calculated.", "The remaining notes are on the crystal's structure and ground state.", "The gap in r²SCAN is typically 20 to 30% too narrow, by our tests."], "values": {"static_permittivity": 6.75, "electronic_permittivity": 3.16, "ionic_permittivity": 3.59, "refractive_index": 1.78, "principal_refractive_indices": [1.778, 1.778, 1.778], "birefringence": 0.0, "reflectance_below_the_gap": 0.078, "electronic_polarisability_Å3_per_formula_unit": 8.7, "static_permittivity_tensor": [[6.75, 0, 0], [0, 6.75, 0], [0, 0, 6.75]], "electronic_permittivity_tensor": [[3.16, 0, 0], [0, 3.16, 0], [0, 0, 3.16]], "born_charges_e": [{"site": "Na", "mean": 1.01}, {"site": "Ni", "mean": -0.52}, {"site": "H", "mean": -0.25, "tensor": [[-0.87, 0, 0], [0, 0.06, 0], [0, 0, 0.06]]}], "infrared_active_frequencies_cm-1": [167, 858, 1789], "permittivity_that_each_adds": [3.3, 0.04, 0.24], "other_optical_frequencies_cm-1": [163, 388, 752, 973, 1975, 2012], "highest_polar_longitudinal_frequency_cm-1": 1858}, "structure": {"cell": {"a": 7.034}, "sites": [["Na", "8c", 0.25, 0.25, 0.25], ["Ni", "4a", 0, 0, 0], ["H", "24e", 0.2118, 0, 0]], "relaxed_in": "r²SCAN", "starting_structure": "a calculated one from the Alexandria database"}, "ground_state": {"method": "r²SCAN", "program": "dft", "energy_above_hull_meV_per_atom": 0, "magnetic_order": "none"}, "notes_on_the_results": {"notes": ["Of the 3.59 that the ions add to the mean permittivity, 3.30 comes from the vibration at 167 cm⁻¹ (kinetic energy 58% Na and 40% Ni). The polar vibrations' mean frequency, weighted by what each adds and taken over inverse squares, is 174 cm⁻¹.", "The lowest optical vibration's kinetic energy is 100% Na, and the highest one's 100% H.", "The structure's symmetry forbids piezoelectricity."]}, "run_times": {"this_property": ["r²SCAN DFPT Γ-point phonons, permittivity and Born charges with their ground state (9 atoms, 5×5×5 k-mesh, 6×6×6 k-mesh for the field's response in a reduced basis): 72 s on 4 vCPUs (AMD EPYC)."]}}